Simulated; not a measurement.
{"formula": "Sc3AsO7", "space_group": "C222_1", "property": "electric field gradients and quadrupole couplings", "method": {"name": "r²SCAN", "program": "dft", "known_error": "In our tests on 74 crystals, 83 quadrupole couplings of various elements lay typically 10% from the measured ones, and within 25% four times in five, though small ones can be far off."}, "notes": ["The gradients are for atoms at rest. Vzz is the tensor's principal value of largest size. A coupling is the size of eQVzz/h, for the isotope's tabulated quadrupole moment Q (Stone, IAEA, INDC(NDS)-0833, 2021). A site's number counts its element's sites in the structure's order.", "The remaining notes are on the crystal's structure and ground state.", "The gap in r²SCAN is typically 20 to 30% too narrow, by our tests."], "caution": "Some of these results are doubtful; see the notes after them.", "structure": {"cell": {"a": 6.989, "b": 9.729, "c": 6.885}, "sites": [["Sc", "4a", 0.0318, 0, 0], ["Sc", "8c", 0.2326, 0.268, 0.7546], ["As", "4a", 0.5018, 0, 0], ["O", "4b", 0, 0.1285, 0.25], ["O", "4b", 0, 0.5646, 0.25], ["O", "4b", 0, 0.8576, 0.25], ["O", "8c", 0.1806, 0.3718, 0.0362], ["O", "8c", 0.1964, 0.3775, 0.4708]], "relaxed_in": "r²SCAN", "starting_structure": "a calculated one from the Alexandria database"}, "values": {"sites": {"Sc1": {"Vzz_1e21_V_per_m2": 4.99, "asymmetry": 0.85, "isotope": "45Sc", "quadrupole_coupling_size_MHz": 26.5, "highest_NQR_line_MHz": 5.24}, "Sc2": {"Vzz_1e21_V_per_m2": -3.26, "asymmetry": 0.65, "isotope": "45Sc", "quadrupole_coupling_size_MHz": 17.3, "highest_NQR_line_MHz": 3.55}, "As": {"Vzz_1e21_V_per_m2": 8.34, "asymmetry": 0.03, "Vzz_axis": "towards a neighbouring O", "isotope": "75As", "quadrupole_coupling_size_MHz": 62.7, "highest_NQR_line_MHz": 31.4}, "O1": {"Vzz_1e21_V_per_m2": -0.74, "asymmetry": 0.75, "isotope": "17O", "quadrupole_coupling_size_MHz": 0.461, "highest_NQR_line_MHz": 0.127}, "O2": {"Vzz_1e21_V_per_m2": 9.64, "asymmetry": 0.84, "isotope": "17O", "quadrupole_coupling_size_MHz": 5.96, "highest_NQR_line_MHz": 1.62}, "O3": {"Vzz_1e21_V_per_m2": -2.76, "asymmetry": 0.78, "isotope": "17O", "quadrupole_coupling_size_MHz": 1.71, "highest_NQR_line_MHz": 0.469}, "O4": {"Vzz_1e21_V_per_m2": 10.4, "asymmetry": 0.2, "isotope": "17O", "quadrupole_coupling_size_MHz": 6.42, "highest_NQR_line_MHz": 1.91}, "O5": {"Vzz_1e21_V_per_m2": 8.78, "asymmetry": 0.15, "isotope": "17O", "quadrupole_coupling_size_MHz": 5.44, "highest_NQR_line_MHz": 1.62}}}, "ground_state": {"method": "r²SCAN", "program": "dft", "energy_above_hull_meV_per_atom": 18, "magnetic_order": "none"}, "notes_on_the_results": {"notes": ["Among the atoms of As, Vzz lies along 2 different directions.", "By Löwdin's projections, As's p orbital along the axis of Vzz holds 0.65 electrons, and the two across it 0.67 each on average. These counts move charge from anions to cations, so they compare only between sites with like neighbours, and to about 0.03 electron. In our tests an imbalance of under 0.2 electron followed the gradient poorly.", "Where the asymmetry is near 1, Vzz's sign and axis say little."]}, "run_times": {"this_property": ["r²SCAN single point with electric field gradients (22 atoms, 192 k-points): 34 s on 4 vCPUs (AMD EPYC).", "r²SCAN single point (22 atoms, 192 k-points): 56 s on 4 vCPUs (AMD EPYC).", "Together these used 6.0 vCPU-minutes."]}}